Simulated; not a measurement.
{"property": "XPS core-level shifts at a defect", "host": "quartz-type GeO₂", "formula": "GeO2", "space_group": "P3_121", "defect": "Si on a site of Ge next to Si on a site of Ge", "symbol": "Si_Ge–Si_Ge(0)", "charge": 0, "series": ["Core-level shifts of Si in quartz-type GeO₂", "Core-level shifts of the host's atoms around a guest on a site of Ge next to Si on a site of Ge in quartz-type GeO₂"], "method": "Every value is calculated by DFT, and not measured, in the plane-wave PAW program VASP 6.6.1. The cell has 126 sites, on a lattice from r²SCAN in our DFT code, with one mean-value k-point, a cutoff of 410 eV, a finer grid for the density than usual and the PAW files Ge_d_GW, O and Si_GW. The start is the lowest state of this charge in an earlier search of many sites, shapes and spins, in r²SCAN and HSE06. Its relaxation is in the meta-GGA r²SCAN, as a closed shell. That state's bonds, charges and core levels are used to choose at most three atoms, within 5.5 Å of the defect. On that structure, r²SCAN, the screened hybrid HSE06 and the GGA PBEsol give each one's binding energy as the difference of two total energies (ΔSCF), without and with a whole core hole. Its electron leaves the cell, the valence electrons relax, and the atoms and the other core electrons are held. The hole has no spin, and there is no spin–orbit coupling. Such an energy holds a constant of the PAW file, so only its shift is given, from a reference in the same supercell. Our own code aligns each cell with the perfect one by its far atoms' core levels, and takes out the potential of a charged defect's images, as Kumagai and Oba's point charges (Phys. Rev. B 89, 195205) in the crystal's calculated static permittivity. Bader charges are from critic2, with the smooth valence density summed in the whole density's basins, so they can differ from all-electron ones. The warm-ups start from neutral atoms' density, which in a charged cell draws a harmless warning from VASP's mixer (BRMIX).", "definitions": "A positive shift is to a higher binding energy. It's that between two peaks of one sample, with one Fermi level, in the limit of few defects. A defect that moves the Fermi level also moves all the peaks together, which isn't counted. A charged defect's own potential is counted, with no screening by free carriers or by a nearby defect of the other sign. The initial-state part is from the Kohn–Sham core level in the ground state, and the screening part is the rest, which is negative where the electrons screen the hole better than at the reference. The final state is the one that an SCF with a closed shell reached, and there are no satellites, widths or intensities. Few atoms lie beside a dilute defect, so a shift doesn't show that its peak could be seen. A small v is a vacancy.", "lab_check": "This method missed its lab check, whose mark was a mean miss of 25%. On 36 shifts of a host's atom with one or two known bonds changed, r²SCAN's mean miss was 0.63 eV, or 56% of the measured shifts' mean size (59% in HSE06 and 52% in PBEsol). Of the 34 that were measured at 0.3 eV or more, it gave 33 the right sign and 1 almost no shift, but it gave the smaller shift of Si–H in silicon the wrong sign. All are lines of O, C, Si, Ge or As, so no metal's line was checked, and none was measured at a lone defect in a bulk crystal. They are of the same bond at a surface, at an interface or in a film, where its strain, screening and charge differ. Our shift was too large in 13 of the 14 where our defect was charged (mostly O–H), and too small in 15 of the 22 where it was neutral. On 6 shifts between two forms of a guest, mostly in heavily doped or implanted samples, r²SCAN's mean miss was 2.55 eV (89%), with every sign right. Most of that miss is from two shifts in SiO₂ between forms of opposite charge, which it made about 2.5 times too large.", "known_error": "In our tests in r²SCAN, a cell about twice as large moved 35 shifts at 16 charged defects by a mean 0.02 eV (1.5% of their mean size) and at most 0.08, and 12 shifts at 6 neutral ones by a mean 0.04 eV (6%) and at most 0.15, at a deep defect in silicon. A cutoff of 600 eV with harder PAW files for the light elements moved 20 shifts by a mean 0.01 eV (0.7%). Like atoms' core levels in the perfect cells differ by up to 0.04 eV, and mostly by under 0.01, so a shift of under 0.1 eV means little. Searching 61 defects again, with three times the random moves, found a lower state at 7 of their 183 stable charges (4%).", "notes": ["In our tests on a few gas molecules, the frozen core of this PAW file for Si made Si 2p shifts about 10% larger than all-electron ΔSCF's in PySCF with bonds to F or Cl, and about 20% with bonds to O."], "lines": [{"line": "Si 2p", "atom": "Si1", "which": "the defect's own Si", "neighbours_in_r²SCAN": "4 O at 1.62 to 1.63 Å", "Bader_charge_in_r²SCAN_e": 3.24, "against": "the line of Si_Ge(0) in the same crystal", "shift_eV": {"r²SCAN": 0.08, "HSE06": 0.07, "PBEsol": 0.07}, "agreement_between_methods": "The three methods agree that it's within 0.1 eV of zero. They span 0.01 eV.", "parts_in_r²SCAN_eV": {"initial_state": 0.03, "screening": 0.05}, "alignment_and_images_included_in_r²SCAN_eV": 0.01, "reference_sites_in_r²SCAN": [{"neighbours": "4 O at 1.63 Å", "Bader_charge_e": 3.24}]}, {"line": "O 1s", "atom": "O3", "which": "the O whose bonds the defect changes most, or one of several such, which is on or near a site of its own, 1.6 Å from the nearest part of the defect", "neighbours_in_r²SCAN": "2 Si at 1.62 to 1.63 Å", "Bader_charge_in_r²SCAN_e": -1.62, "against": "the line of O in the perfect crystal", "shift_eV": {"r²SCAN": 0.31, "HSE06": 0.26, "PBEsol": 0.28}, "agreement_between_methods": "The three methods agree on the sign. They span 0.05 eV, or 18% of their mean size.", "parts_in_r²SCAN_eV": {"initial_state": -0.46, "screening": 0.77}, "alignment_and_images_included_in_r²SCAN_eV": 0.02, "reference_sites_in_r²SCAN": [{"neighbours": "2 Ge at 1.75 to 1.76 Å", "Bader_charge_e": -1.26}]}], "structure_in_r²SCAN": {"shape": "One Si lies on a 4-fold site of Ge, with 4 O at 1.62 to 1.63 Å. One Si lies on a 4-fold site of Ge, with 4 O at 1.62 to 1.63 Å. Those two atoms are 3.05 Å apart.", "largest_force_eV_per_Å": 0.03, "triplet_above_the_closed_shell_at_this_structure_and_k_point_eV": 4.57, "nearest_and_most_shifted_atoms": {"columns": "atom, x, y and z (Å from the defect's middle), Bader charge (e), and initial-state shift (eV; Ge 2p, O 1s and Si 2p) from its own site in the perfect crystal, or for one of the defect's own atoms from its reference", "rows": ["Si1 1.205 0.188 0.913 +3.24 +0.03", "Si2 -1.205 -0.188 -0.913 +3.24 +0.02", "O3 0.300 -0.350 -0.329 -1.62 -0.46", "O4 2.731 0.384 0.394 -1.45 -0.27", "O5 0.670 1.625 1.453 -1.45 -0.29", "O6 -2.079 0.415 0.322 -1.45 -0.31", "O7 -1.760 -1.628 -1.433 -1.45 -0.24", "O8 -1.286 0.806 -2.203 -1.45 -0.28", "O9 1.123 -0.848 2.171 -1.45 -0.25", "Ge10 -0.320 2.104 2.812 +2.53 +0.00", "Ge11 -2.761 -2.100 -2.794 +2.54 +0.02", "Ge12 -3.704 0.200 0.907 +2.54 +0.00", "Ge13 -0.331 2.134 -2.804 +2.53 +0.00", "Ge14 2.126 -2.141 2.773 +2.54 +0.03", "Ge15 3.695 -0.224 -0.932 +2.54 +0.02", "O16 0.698 2.554 -1.449 -1.26 -0.09"]}, "references": {"Si_Ge(0)": "One Si lies on a 4-fold site of Ge, with 4 O at 1.63 Å."}, "primitive_cell_Å": ["4.9873 0.0000 0.0000", "-2.4936 4.3191 0.0000", "0.0000 0.0000 5.6746"], "supercell_matrix": [[0, 1, -2], [2, -1, 0], [-3, -2, 0]], "nearest_image_Å": 12.4}, "run_times": ["r²SCAN relaxation in VASP, with core levels and a triplet's single point, 2 runs (126 atoms): 1,317 to 2,121 s each on 16 vCPUs (AMD EPYC).", "r²SCAN relaxation of the perfect cell in VASP, with core levels (126 atoms): 855 s on 16 vCPUs (AMD EPYC).", "r²SCAN single point in VASP, and its Bader charges in critic2, 3 runs (126 atoms): 386 to 512 s each on 16 vCPUs (AMD EPYC, Intel Xeon).", "r²SCAN single points without a core hole and with each, in VASP, from a semilocal warm-up, 3 runs (126 atoms): 571 to 767 s each on 16 vCPUs (AMD EPYC, Intel Xeon).", "HSE06 single point without a core hole, in VASP, from a semilocal warm-up, 3 runs (126 atoms): 973 to 1,327 s each on 16 vCPUs (AMD EPYC, Intel Xeon).", "HSE06 single point with a core hole, in VASP, from a semilocal warm-up, 4 runs (126 atoms): 1,066 to 1,804 s each on 16 vCPUs (AMD EPYC, Intel Xeon).", "PBEsol single points without a core hole and with each, in VASP, from a semilocal warm-up, 3 runs (126 atoms): 282 to 386 s each on 16 vCPUs (AMD EPYC, Intel Xeon).", "PBEsol single point without a core hole, in VASP, from a semilocal warm-up (126 atoms): 123 s on 16 vCPUs (AMD EPYC)."]}